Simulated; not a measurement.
{"formula": "Cd2Ge2AsP3", "space_group": "C2", "property": "surface energy and band edges", "of": {"face": "(0 0 1)", "terminations": ["half a plane of As, with Cd at 0.67 Å beneath it as cut", "half a plane of As, with Cd at 0.67 Å beneath it as cut"]}, "method": {"name": "r²SCAN on a slab, with HSE06 for the band edges that are marked so", "program": "dft", "known_error": "In our tests on ten faces, ionisation energies were on average 0.4 eV off in HSE06 and 0.8 in r²SCAN, and up to 1.1 and 1.7 too low (MgO), and seven faces' affinities 0.3 and 0.4 eV off on average, and up to 0.9 and 1.2; the surface energy is untested."}, "notes": ["The band edges are the crystal's own, and leave out the face's states in the gap, which either side may hold.", "The cut leaves half of one plane on each side, and a face that ends in a whole plane can have very different values.", "The cut breaks 5.6 Cd–P (2.58 Å), 2.8 Cd–As (2.64 Å) and 2.8 Ge–As (2.43 Å) bonds per nm², for the two new faces together.", "The slab's two sides end in the same planes, but their atoms may lie differently, so its energy and stress are their means, and any pair of numbers has one for each.", "The slab is bare and stoichiometric. A learned potential (PET-OMat) chose its cut and starting positions, from which r²SCAN relaxed it, with its middle held. A reconstruction may have been missed."], "caution": "Some of these results are doubtful; see the notes after them.", "values": {"mean_surface_energy_J_per_m2": 0.72, "ionisation_energy_eV": [4.71, 4.68], "electron_affinity_eV": [3.76, 3.74], "ionisation_energy_hse06_eV": [4.88, 4.86], "electron_affinity_hse06_eV": [3.53, 3.51], "empty_surface_states_below_conduction_bottom_eV": 0.5, "mean_tensile_surface_stress_averaged_over_directions_N_per_m": 2.3, "outer_atoms_move_out_from_slab_middle_A": [{"As": -0.3}, {"As": -0.27}]}, "structure": {"cell": {"a": 12.357, "b": 5.797, "c": 5.834, "beta": 117.71}, "sites": [["Cd", "4c", 0.1293, 0, 0.8706], ["Ge", "4c", 0.1266, 0.4874, 0.3812], ["As", "2a", 0, 0.7151, 0], ["P", "2b", 0, 0.2738, 0.5], ["P", "4c", 0.2495, 0.2395, 0.2846]], "relaxed_in": "r²SCAN", "starting_structure": "a calculated one from the Open Quantum Materials Database", "slab": {"atoms": 64, "thickness_A": 20.7, "surface_cell": {"a": 6.82, "b": 10.67, "gamma": 79.7}}}, "ground_state": {"method": "r²SCAN", "program": "dft", "energy_above_hull_meV_per_atom": 3, "magnetic_order": "none"}, "notes_on_the_results": {"notes": ["Relaxing forms new As–P bonds of 2.41 Å.", "It moves As atoms by up to 1.2 Å, so the values are of a face that has rearranged, and may no longer end as it was cut.", "Another cut of this face gives 0.75 J/m².", "The remaining notes are on the crystal's structure and ground state.", "At its size, the gap in r²SCAN is typically 20 to 40% too narrow, by our tests, and can be under half the real one."]}, "run_times": {"this_property": ["The learned potential PET-OMat, first guess at the structure, which DFT may not use (8 atoms): 10 s on 4 vCPUs (AMD EPYC).", "The learned potential PET-OMat, screening and relaxations of candidate slabs, 3 runs (at most 128 atoms): from 64 s (1 face) to 7.2 min (15 faces) on 16 vCPUs (AMD EPYC), summing to 9.4 min.", "r²SCAN single point, 35 runs: from 15 s (16 atoms, 105 k-points) to 5.1 min (64 atoms, 48 k-points, cell with vacuum) on 16 vCPUs, summing to 41 min.", "r²SCAN single point, 5 runs: from 17 s (8 atoms, 175 k-points) to 38 s (24 atoms, 9 k-points, cell with vacuum) on 4 vCPUs (AMD EPYC), summing to 2.5 min.", "r²SCAN relaxation in a fixed cell, 12 runs (cell with vacuum): from 35 s (24 atoms, 16 k-points, 5 steps) to 3.2 min (64 atoms, 12 k-points, 7 steps) on 16 vCPUs (AMD EPYC), summing to 16 min.", "r²SCAN single point with band energies, 6 runs (cell with vacuum): from 86 s (40 atoms, 25 k-points, bands at 20 k-points) to 3.4 min (64 atoms, 15 k-points, bands at 22 k-points) on 16 vCPUs (AMD EPYC), summing to 14 min.", "r²SCAN single point with band energies, 2 runs (8 atoms, bands at 1 k-point): 10 s (75 k-points) and 12 s (5×5×5 k-mesh) on 4 vCPUs (AMD EPYC).", "HSE06 single point with band energies (8 atoms, 75 k-points, bands at 3 k-points): 29 s on 16 vCPUs (Intel Xeon).", "HSE06 single point, 4 runs (cell with vacuum): from 6.9 min (24 atoms, 9 k-points) to 42 min (48 atoms, 6 k-points) on 16 vCPUs (AMD EPYC), summing to 96 min.", "HSE06 single point (48 atoms, 6 k-points, cell with vacuum): 32 min on 32 vCPUs (AMD EPYC).", "HSE06 single point, unfinished (48 atoms, 6 k-points, cell with vacuum): 5.0 h on 16 vCPUs (AMD EPYC).", "Together these used 144 vCPU-hours.", "These runs were for 8 cuts of its faces together."]}}